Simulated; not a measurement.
{"formula": "Sc2PdS", "space_group": "Cmcm", "property": "optical response and colour of a metal", "method": {"name": "r²SCAN", "program": "dft", "known_error": "In our tests on 21 metals, its reflectance near 633 nm missed the measured one by 4 percentage points in the median, but by 19 to 28 in copper, TiN and AuAl₂, and in an earlier test by 38 in VN."}, "notes": ["The spectrum is that of independent particles, without local fields or spin–orbit coupling. The free electrons' damping isn't calculated, but taken as 0.1 eV. The transitions between bands are smeared by 0.1 eV, and their lifetimes, which would smooth peaks and dips, are left out.", "A reflectance is a flat surface's at normal incidence, and the colour is that of its mirror reflection in daylight. They and ε are means over polarisations. The film is free-standing and has that mean ε, and the sunlight is AM1.5G. The sphere is far smaller than the wavelength, and a value for a range is a mean over photon energy. The dip is the lowest clear local minimum from 390 to 750 nm, and its place is only rough.", "The lowest plasmon is taken as the first energy at which ε₁ rises through zero with an ε₂ under 2, or under 5 if that zero is sharp. The strongest peak of energy loss can lie far higher. Over 8 eV ε₁ often grazes zero, so the plasmon can be many eV wide, and another zero could have counted. Its energy hasn't been tested against measurement."], "values": {"unscreened_plasma_energy_of_free_electrons_eV": 3.9, "least_unscreened_plasma_energy_over_polarisations_eV": 1.83, "polarisation_of_plasmon_and_onset": "along a", "lowest_plasmon_eV": 11.7, "interband_onset_eV": null, "reflectance_percent": {"450 nm": 38, "550 nm": 36, "633 nm": 49, "650 nm": 48}, "permittivity_at_633_nm": {"ε1": -1.6, "ε2": 12}, "dip_in_reflectance": {"wavelength_nm": 520, "reflectance_percent": 31}, "interband_ε2": {"0.5 eV": 47, "0.75 eV": 32, "1 eV": 20, "1.25 eV": 12, "1.5 eV": 12, "2 eV": 11, "3 eV": 9.6, "5 eV": 6.5}, "plasmonic_quality_−ε1/ε2_at_633_nm": 0.13, "colour_CIELAB": {"L*": 69, "a*": 12, "b*": 2, "C*": 13}, "sunlight_absorbed_by_an_opaque_piece_percent": 48, "daylight_through_a_10_nm_film_percent": 45, "width_of_hyperbolic_range_eV": 0.0, "absorption_of_a_small_sphere_in_water_um2_per_um3": {"400 to 700 nm": 20, "700 to 1350 nm": 9.2}, "mean_interband_ε2_from_800_to_2500_nm": 23}, "structure": {"cell": {"a": 3.601, "b": 21.443, "c": 3.807}, "sites": [["Sc", "4c", 0, 0.0713, 0.25], ["Sc", "4c", 0, 0.3131, 0.25], ["Pd", "4c", 0, 0.4524, 0.25], ["S", "4c", 0, 0.1925, 0.25]], "relaxed_in": "r²SCAN", "starting_structure": "a guess, made by putting other elements into a known structure and scaling its cell"}, "ground_state": {"method": "r²SCAN", "program": "dft", "energy_above_hull_meV_per_atom": 36, "magnetic_order": "none"}, "notes_on_the_results": {"notes": ["The free electrons' plasma energy is 3.90 eV (4.6 along a, 1.8 along b and 4.6 along c). The plasmon is given for light polarised along a, where the crystal conducts best. That polarisation's ε₁ first rises through zero at 2.29 eV, but with an ε₂ of 5.8 that is too damped to count as a plasmon. The lowest zero that is sharp, or has little loss, is the plasmon at 11.70 eV.", "Up to 8 eV, the mean ε₂ of the transitions between bands has a local peak of 9.8 at 2.8 eV. For light polarised along a, the ε₂ of the transitions between bands is already over 1 at 0.3 eV, the lowest energy that is looked at, so no onset is given. A clear window, in which it stays under 1 just above the plasmon, is looked for only where the plasmon lies under 5 eV.", "At 633 nm, by axis, ε is −2.1 + 11i along a, −3.8 + 13i along b and 1.1 + 13i along c. Depending on the polarisation, it reflects 48% along a, 54% along b and 45% along c, a contrast of 9 points.", "Between 0.5 and 5 eV, a small sphere of it in water absorbs with its most prominent peak at 2.22 eV, where its cross-section for each volume is 27 μm² per μm³ and ε is −1.5 + 6.5i for the polarisation that absorbs most. By 5 eV that cross-section has risen further, to 56. The sphere's plasmon needs ε₁ near −3.5 and a small ε₂.", "From 5.34 eV to 8 eV, the highest that is looked at, ε₁ is negative for one polarisation and positive for another, and that is the widest of several such stretches. But to count as hyperbolic it has to be larger in size than ε₂ in both, and no such range is 0.05 eV wide. Within that stretch it comes nearest at 7.52 eV, where ε is −1.6 + 4.0i along a, 0.95 + 5.0i along b and −1.7 + 4.5i along c."]}, "run_times": {"this_property": ["r²SCAN single point with independent-particle optics (8 atoms, 480 k-points, 240-point k-mesh for the optics, 121 bands, k·p interpolation between the k-points): 1.7 min on 4 vCPUs (AMD EPYC)."]}}